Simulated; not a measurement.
{"formula": "MgSiO3", "space_group": "C2/c", "property": "Seebeck coefficient against doping and temperature", "of": {"carriers": "holes"}, "method": {"name": "Boltzmann equation at a constant relaxation time, on r²SCAN's bands with spin–orbit coupling", "program": "The DFT code and BoltzTraP2 26.3.1"}, "notes": ["BoltzTraP2 interpolated the bands from 356 k-points that symmetry leaves distinct, and misses further points near the edges by about 2 meV.", "Each mass is that of one parabolic band with as many holes and the same conductivity or Seebeck coefficient.", "While one sign of carrier conducts, the coefficient depends on how the relaxation time changes with energy, and not on its length. The second set of values has scattering in proportion to the density of states, which in doped crystals missed measurements by more, nearly always falling short, and sometimes had the wrong sign.", "Doping only moves the Fermi level in the static crystal's bands, which is crude at 10²¹ per cm³. Phonon drag and polarons are left out, and whether the crystal can be so doped or so heated isn't calculated.", "The remaining notes are on the crystal's structure and ground state.", "A real form can lie above another if it is made at high pressure or temperature. DFT can also misrank two forms, as r²SCAN puts rutile above anatase, and hcp Co above bcc.", "The gap in r²SCAN is typically 20 to 30% too narrow, by our tests."], "caution": "Some of these results are doubtful; see the notes after them.", "values": {"net_doping_per_cm3": [1e+18, 1e+19, 1e+20, 1e+21], "seebeck_coefficient_microvolt_per_K": {"300 K": [708, 510, 315, 140], "600 K": [785, 587, 389, 193], "900 K": [811, 613, 414, 215]}, "seebeck_coefficient_with_scattering_by_density_of_states_microvolt_per_K": {"300 K": [647, 450, 255, 89], "600 K": [744, 545, 348, 164], "900 K": [790, 591, 393, 200]}, "seebeck_coefficient_by_axis_microvolt_per_K": {"best conducting": {"300 K": [715, 517, 321, 147], "600 K": [791, 593, 395, 199], "900 K": [815, 616, 418, 218]}, "second": {"300 K": [671, 473, 276, 91], "600 K": [732, 534, 336, 138], "900 K": [766, 568, 369, 170]}, "third": {"300 K": [692, 493, 295, 104], "600 K": [757, 559, 361, 168], "900 K": [810, 612, 414, 223]}}, "conductivity_over_relaxation_time_1e18_per_ohm_m_s": {"300 K": [0.011, 0.11, 1.1, 10], "600 K": [0.0093, 0.093, 0.93, 8.9], "900 K": [0.0079, 0.079, 0.79, 7.5]}, "conductivity_over_relaxation_time_by_axis_1e18_per_ohm_m_s": {"best conducting": {"300 K": [0.026, 0.26, 2.6, 27], "600 K": [0.025, 0.25, 2.5, 24], "900 K": [0.021, 0.21, 2.1, 20]}, "second": {"300 K": [0.0039, 0.039, 0.38, 2.9], "600 K": [0.0024, 0.024, 0.23, 1.9], "900 K": [0.0016, 0.016, 0.16, 1.3]}, "third": {"300 K": [0.0015, 0.015, 0.15, 1.3], "600 K": [0.0011, 0.011, 0.11, 0.93], "900 K": [0.00085, 0.0085, 0.085, 0.77]}}, "fermi_level_below_the_valence_band_top_eV": {"300 K": [-0.15, -0.09, -0.03, 0.06], "600 K": [-0.35, -0.23, -0.11, 0.02], "900 K": [-0.58, -0.4, -0.22, -0.03]}, "conductivity_mass_in_electron_masses": {"300 K": [2.7, 2.7, 2.7, 2.7], "600 K": [3.0, 3.0, 3.0, 3.2], "900 K": [3.6, 3.6, 3.6, 3.8]}, "seebeck_mass_in_electron_masses": {"300 K": [5.3, 5.3, 5.3, 5.5], "600 K": [4.8, 4.8, 4.8, 4.5], "900 K": [3.9, 3.9, 3.9, 3.6]}, "highest_power_factor_over_relaxation_time_1e10_W_per_m_K2_s": {"300 K": 20, "600 K": 33, "900 K": 35}, "doping_at_that_power_factor_per_cm3": {"300 K": 1e+21, "600 K": 1e+21, "900 K": 1e+21}, "seebeck_coefficient_at_that_power_factor_microvolt_per_K": {"300 K": 140, "600 K": 193, "900 K": 215}, "gap_of_these_bands_eV": 5.57}, "structure": {"cell": {"a": 9.39, "b": 8.818, "c": 4.993, "beta": 102.45}, "sites": [["Mg", "4e", 0, 0.0958, 0.25], ["Mg", "4e", 0, 0.7286, 0.25], ["Si", "8f", 0.2017, 0.4095, 0.2853], ["O", "8f", 0.1211, 0.2656, 0.1322], ["O", "8f", 0.1218, 0.0916, 0.6408], ["O", "8f", 0.1469, 0.4419, 0.5785]], "relaxed_in": "r²SCAN", "starting_structure": "a calculated one from the Materials Project"}, "ground_state": {"method": "r²SCAN", "program": "dft", "energy_above_hull_meV_per_atom": 9, "magnetic_order": "none"}, "notes_on_the_results": {"notes": ["The bands have a gap of 5.57 eV, against a gap of 5.57 eV without spin–orbit coupling.", "Within 0.3 eV of their top, the valence bands have maxima at the zone-boundary point k = (1, 0, 0) (one valley) and at a point near k = (0.68, 0.02, 0.17) (2 valleys, 0.27 eV lower). Here k is in the reciprocal axes of the conventional cell. Valleys with a barrier of under 15 meV between them count as one.", "The values without an axis are for grains of all orientations side by side. In so low a symmetry the axes are the conductivity's principal ones, which are found anew at each doping and temperature. It can conduct under 5% as well along the third as it does at best, so the coefficient there is of little use.", "The highest power factor is sought among the dopings of 10¹⁷ to 10²¹ per cm³ that give the coefficient the carriers' own sign, and leave the Fermi level within 0.5 eV of the gap. At 300, 600 and 900 K it is still rising at one of those limits.", "The remaining notes are on the crystal's structure and ground state.", "The crystal lies 9 meV per atom above another structure of this formula, a measured one (COD 1548551) in space group P2_1/c."], "on_the_method": {"known_error": "In our only tests with gaps over 1 eV in r²SCAN, on three oxides and TiCoSb, whose gaps reach 2.2 eV, it fell short of all 14 measured coefficients, typically by a third."}}, "run_times": {"this_property": ["r²SCAN+SOC single point with band energies, 3 runs (20 atoms, 48 k-points): from 12 s (bands at 42 k-points) to 55 s (bands at 294 k-points) on 16 vCPUs (AMD EPYC), summing to 89 s.", "BoltzTraP2, band interpolation and Boltzmann transport (20 atoms, 9 bands, 356 irreducible k-points): 5 s on 4 vCPUs (AMD EPYC).", "BoltzTraP2, band interpolation and search for valleys (20 atoms, 9 bands, 356 irreducible k-points): 3 s on 4 vCPUs (AMD EPYC).", "Together these used 24 vCPU-minutes."]}}